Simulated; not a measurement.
{"fragment": "SiH4", "formula": "SiH4", "covered_by": "Si*, 9 in the cell, or 7.2 a nm²", "face": "tetragonal WSi₂(112)", "about": "Part of a network of reactions for the thermal atomic layer deposition of WSi2 on itself. The slab was cut from the crystal at rev-vdW-DF2's lattice (a = 3.226, c = 7.858 Å), and is 8.4 Å thick, with its lowest 57% of atoms held and Si outermost. In rev-vdW-DF2 it had the lowest surface energy of 19 endings of 9 low-index faces that aren't polar, each in its smallest cell, at chemical potentials midway between those of the film's equilibria with its two neighbouring solids. In rev-vdW-DF2's tests of this slab with Cl, CO and an adatom, a finer k-mesh than the energies' moved an energy of adsorption by up to 0.005 eV (0.3%), a wider cell (where the site was the same) by 0.04 eV (2.4%), and more held layers by 0.09 eV (5.5%), where the percentages are of those energies' mean size. Its outer atoms shift off their symmetric places, in patterns that lie within 0.02 eV a cell of one another. The film is taken to be this form of the crystal, though it may grow in another, or be amorphous.", "method": "Plane-wave PAW DFT in our DFT code. rev-vdW-DF2 made the structures and vibrations, from starts that learned potentials proposed, and r²SCAN+rVV10, optB88-vdW and RPBE are single points on those structures. optB88-vdW is close kin to rev-vdW-DF2, so their agreement shows little. RPBE has no dispersion, so it binds large fragments too weakly, to the slab and to each other. A star marks what is adsorbed. Energies are electronic, with no zero-point energy unless they say so. PET-MAD ran with D3 dispersion. The slab is W24Si60, with its lowest 48 atoms held, in a cell of 1.24 nm² by 27.5 Å, with a dipole correction. Its k-mesh is 2×2 shifted for structures and 3×3 for energies, which are extrapolated from a Gaussian smearing of 0.2 eV. Each energy had a search for lower electronic states. rev-vdW-DF2's also tested for a magnet, and the other methods have spin only where it found one. In a bond or a structure the slab's atoms are marked (s) and the layer's (l), and z is from the slab's highest atom under the layer alone. Atoms count as bonded within 1.22 times the sum of their covalent radii plus 0.1 Å, and hollows of different stacking aren't told apart. Wavenumbers are with the slab held still, so by the reduced mass the stretch of a bond to one of its atoms is too low, by up to about half where that atom is much the lighter. The layer is held still too, so the stretch of a heavy atom's bond to one of its light atoms can be several times too low. The layer serves as the surface. Its atoms stay near their places in the lowest arrangement found in which all touch the slab, and none of the slab's moves by over about 1.8 Å. Each energy is taken against that layer alone. Whatever the equation names is added to the whole layer. Whether such a layer would form, or last at a process's temperature, isn't tested here.", "the_layer_alone_in_rev-vdW-DF2": {"copies_by_their_bonds": {"Si to 2 Si and 1 W": 3, "Si to 5 Si and 1 W": 2, "Si to 3 Si and 1 W": 1, "Si to 5 Si": 1, "Si to 4 Si and 1 W": 1, "Si to 4 Si and 2 W": 1}, "contacts_of_bonding_length_between_copies": {"Si–Si": 4}, "it_rebuilds_the_face": "It moves atoms of the slab by up to about 1.4 Å."}, "known_errors": ["Against 9 binding energies of H, O and small molecules on Ru, Rh and Ir, derived from measurements, the mean absolute error was 0.33 eV (29% of the mean size) in rev-vdW-DF2, 0.49 (43%) in r²SCAN+rVV10, 0.33 (29%) in optB88-vdW and 0.29 (25%) in RPBE. In rev-vdW-DF2, all of them were too strong. RPBE's error is mostly that of NH₃ and two alkanes, which it binds too weakly or not at all. In rev-vdW-DF2, 7 differences between them of over 0.2 eV (0.61 on average) were 25% off, and 100% had the right sign. So rev-vdW-DF2 missed our pass mark (0.2 eV and 25%, with differences under 50% off and 85% right in sign). Trends between faces are barely tested. No measured case had a halogen, a precursor or a large ligand, or was on Mo or a compound.", "That check is of clean faces. Among spectators only two values were checked, water's binding among O on Ru and CO's barrier to burning among O on Rh (with 0.44 of a layer, against the measured 0.5), and the mean absolute error was 0.18 eV (20% of the mean size) in rev-vdW-DF2, 0.33 (37%) in r²SCAN+rVV10, 0.18 (21%) in optB88-vdW and 0.27 (30%) in RPBE. These are too few for a pass.", "A lower arrangement may exist. A fragment that is no step's reactant has seldom had such a start.", "Of 161 random states and tops on covered faces, a search twice as long from another seed found one lower by over 0.1 eV for 29 (18%), by 1.12 eV at most, and only a higher one for 25. It found one for 1 of the 2 that had none.", "In 14 random cases with no spin in the narrower cells, VASP's r²SCAN+rVV10 gave the saddles' heights over their two ends within 0.008 eV of this program's on average (1.0% of their mean size), and 0.04 eV at worst."], "search": "The learned potential PET-MAD relaxed 32 starts, and then 16 changes to the lowest. The starts brought the free molecule down onto the layer, so a lower form may lie behind a barrier. Another learned potential relaxed the lowest again, with more starts. DFT relaxed 5 of the proposed structures.", "reaction": "SiH4(g) → SiH4*", "its_energy_eV": {"covered": {"rev-vdW-DF2": -0.29, "r²SCAN+rVV10": -0.28, "optB88-vdW": -0.34, "RPBE": 0.14, "range": "0.48 eV, 183% of their mean size (0.06 eV without RPBE)", "signs": "differ, but only by RPBE's"}, "clean": {"rev-vdW-DF2": -0.23, "r²SCAN+rVV10": -0.23, "optB88-vdW": -0.28, "RPBE": 0.1}}, "rise_from_the_clean_face_eV": {"rev-vdW-DF2": -0.06, "r²SCAN+rVV10": -0.05, "optB88-vdW": -0.07, "RPBE": 0.04, "range": "0.11 eV, of values near zero (0.02 eV without RPBE)", "signs": "differ, but only by RPBE's"}, "in_rev-vdW-DF2": {"bonded": "no bond to the slab", "bonded_on_the_clean_face": "no bond to the slab", "bonds_to_the_slab_Å": "none, and the nearest contact is 2.97 Å", "own_bonds_Å": {"Si1–H2": 1.49, "Si1–H3": 1.5, "Si1–H4": 1.49, "Si1–H5": 1.49}, "bader_charge_e": -0.03, "bader_charges_e": {"Si1": 2.61, "H2": -0.67, "H3": -0.67, "H4": -0.66, "H5": -0.66}, "work_function_eV": {"the_layer_alone": 4.67, "with_it": 4.64}, "wavenumbers_cm-1": "39 46 69 143 145 155 865 871 877 932 937 2141 2156 2168 2174", "structure_Å": "Si1 0.00 0.00 2.78; H2 -0.24 1.37 2.24; H3 0.46 -0.89 1.67; H4 -1.27 -0.54 3.36; H5 1.06 0.06 3.83"}, "run_times": ["a search for a fragment's layers with the learned potential PET-MAD (113 atoms): 3,032 s on 16 vCPUs (AMD EPYC).", "anneals by molecular dynamics, and relaxations with a learned potential, and not DFT (93 atoms): 96 s on one shared H100.", "relaxations with a learned potential, and not DFT, 2 runs (93 to 98 atoms): 1 to 13 s each on one shared H100.", "rev-vdW-DF2 relaxation of a slab in our DFT code, 9 runs (93 to 98 atoms): 95 to 311 s each on 16 vCPUs (AMD EPYC, Intel Xeon).", "rev-vdW-DF2 single point on a slab in our DFT code, with a search for lower electronic states, 4 runs (93 to 98 atoms): 19 to 500 s each on 16 vCPUs (AMD EPYC, Intel Xeon).", "a search for a fragment's poses with the learned potential PET-MAD (98 atoms): 236 s on 16 vCPUs (Intel Xeon).", "r²SCAN+rVV10 single point on a slab in our DFT code, with a search for lower electronic states, 2 runs (93 to 98 atoms): 230 to 376 s each on 16 vCPUs (Intel Xeon).", "optB88-vdW single point on a slab in our DFT code, with a search for lower electronic states, 2 runs (93 to 98 atoms): 50 to 111 s each on 16 vCPUs (Intel Xeon).", "RPBE single point on a slab in our DFT code, with a search for lower electronic states, 2 runs (93 to 98 atoms): 29 to 36 s each on 16 vCPUs (AMD EPYC).", "rev-vdW-DF2 force constants of an adsorbate by finite differences in our DFT code (98 atoms): 348 s on 16 vCPUs (AMD EPYC)."]}